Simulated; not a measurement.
{"formula": "Ba2PtSbN", "space_group": "P4/mmm", "property": "Bader charges", "method": {"name": "r²SCAN+rVV10, with Bader's analysis of the density", "program": "our DFT code", "known_error": "In our tests on over 100 crystals, our DFT code's and VASP's mean charges of an element differed by 0.01 e in the median, and by about 0.3 e at most, in perchlorates, where our DFT code's match a calculation with all the electrons."}, "notes": ["A Bader charge is not an oxidation state: in a salt it's usually smaller, and in an alloy it also counts how the atoms share the space.", "Our own script averages the atoms' charges, and gives any maximum of the density on a bond between two like atoms of a non-metal or metalloid to those atoms.", "Electrons between the atoms, as in an electride, count as an atom's unless the density has a maximum there.", "The values leave out spin–orbit coupling."], "values": {"mean_charges_e": {"Ba": 1.33, "Pt": -0.09, "Sb": -1.38, "N": -1.18}, "mean_basin_volumes_Å3": {"Ba": 26.5, "Pt": 27.3, "Sb": 43.1, "N": 13.4}}, "structure": {"cell": {"a": 6.025, "c": 3.77}, "sites": [["Ba", "2e", 0, 0.5, 0.5], ["Pt", "1a", 0, 0, 0], ["Sb", "1c", 0.5, 0.5, 0], ["N", "1b", 0, 0, 0.5]], "relaxed_in": "r²SCAN+rVV10", "starting_structure": "a calculated one from the Alexandria database"}, "ground_state": {"method": "r²SCAN+rVV10", "program": "our DFT code", "energy_above_hull_meV_per_atom": 73, "magnetic_order": "none"}, "run_times": {"this_property": ["Our DFT code, r²SCAN+rVV10 single point with Bader charges (5 atoms, 576 k-points): 17 s on 4 vCPUs (Intel Xeon)."]}}